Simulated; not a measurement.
{"formula": "Sr3CaMg8", "space_group": "R3m", "property": "orbital make-up of the electronic states", "method": {"name": "r²SCAN, with Löwdin's projections of the states", "program": "our DFT code", "known_error": "In our tests on 61 crystals, our DFT code and VASP agreed within 0.05 eV on a centre and 1 point on a share nine times in ten, but another choice of orbitals often changes a share by 10 to 60% of itself, and typically moves a centre by 0.1 eV, or by 0.3 for an early metal's d and 0.7 for a metal's p."}, "notes": ["Our DFT code projects the states on free atoms' orbitals, made orthogonal by Löwdin's method, and our own script averages over energy, so counts and shares are approximate.", "Densities of states are of both spins, and are converged to about 5%, except beside narrow peaks and in dips. Those at the Fermi level are averaged over about 0.1 eV, so beside a steep edge they take in its tail.", "The empty d shells of Sr and Ca are projected on for the shares, and not for the counts.", "The d shells of Sr and Ca are wide enough to take in part of the neighbours' states, so their weight at the Fermi level can be too high."], "caution": "Some of these results are doubtful; see the notes after them.", "values": {"states_at_the_fermi_level_per_eV_per_atom": 0.75, "mean_states_per_eV_per_atom_in_ranges_from_the_fermi_level": {"−1.5 to 0 eV": 0.55, "−0.3 to 0 eV": 0.72, "0 to 0.3 eV": 0.66, "0 to 1.5 eV": 0.71}, "shares_at_the_fermi_level_percent": {"Sr 4d": 41, "Ca 3d": 9, "the rest": 50}, "states_at_the_fermi_level_per_eV_per_atom_of_its_element": {"Sr 4d": 1.22, "Ca 3d": 0.85}}, "structure": {"cell": {"a": 6.383, "c": 31.292}, "sites": [["Sr", "3a", 0, 0, 0], ["Sr", "3a", 0, 0, 0.1256], ["Sr", "3a", 0, 0, 0.502], ["Ca", "3a", 0, 0, 0.6262], ["Mg", "3a", 0, 0, 0.3132], ["Mg", "3a", 0, 0, 0.8135], ["Mg", "9b", 0.1664, 0.8336, 0.8977], ["Mg", "9b", 0.1674, 0.8326, 0.3958]], "relaxed_in": "r²SCAN", "starting_structure": "a calculated one from the Alexandria database"}, "ground_state": {"method": "r²SCAN", "program": "our DFT code", "energy_above_hull_meV_per_atom": 7, "magnetic_order": "none"}, "notes_on_the_results": {"notes": ["This analysis names no shell of its elements.", "Within 1.5 eV of the Fermi level the density of states, per eV and atom and averaged over about 0.1 eV, is highest (0.91) at +1.25 eV. Within 1.5 eV of the Fermi level it is lowest (0.36) at −1.10 eV.", "The rest of the states lies in shells that aren't named, such as most elements' outer s, or in no orbital, as between the atoms. At the Fermi level it is so large that the named shells are a poor description. Most metals' empty p shells aren't projected on, so their neighbours' counts and shares take in part of that weight."]}, "run_times": {"this_property": ["Our DFT code, r²SCAN single point with density of states (12 atoms, 7×7×7 k-mesh, 12×12×12 k-mesh for the density of states): 61 s on 16 vCPUs (AMD EPYC)."]}}